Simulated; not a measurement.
{"formula": "Au2GeSb", "space_group": "R-3m", "property": "orbital make-up of the electronic states", "method": {"name": "r²SCAN, with Löwdin's projections of the states", "program": "our DFT code", "known_error": "In our tests on 61 crystals, our DFT code and VASP agreed within 0.05 eV on a centre and 1 point on a share nine times in ten, but another choice of orbitals often changes a share by 10 to 60% of itself, and typically moves a centre by 0.1 eV, or by 0.3 for an early metal's d and 0.7 for a metal's p."}, "notes": ["Our DFT code projects the states on free atoms' orbitals, made orthogonal by Löwdin's method, and our own script averages over energy, so counts and shares are approximate.", "A shell's centre is the mean energy of the middle 80% of its filled states, over all its element's atoms, and its marks are the means around their 10% and 90% points. Its count includes its share of the bonds, so a formally empty shell has one too.", "Energies are from the Fermi level, and states are counted down to −12 eV, or −17 for Ge 4s, Ge 4p, Sb 5s and Sb 5p. A shell may have gaps between its marks, so its centre is a mean and needn't be a level. Weight in a distant band can pull a mark far out, and the centre too.", "Densities of states are of both spins, and are converged to about 5%, except beside narrow peaks and in dips. Those at the Fermi level are averaged over about 0.1 eV, so beside a steep edge they take in its tail.", "The rest of the states lies in shells that aren't named, such as most elements' outer s, or in no orbital, as between the atoms. Most metals' empty p shells aren't projected on, so their neighbours' counts and shares take in part of that weight.", "These states are calculated without spin–orbit coupling, which would split Au 5d and Sb 5p."], "structure": {"cell": {"a": 3.955, "c": 18.704}, "sites": [["Au", "6c", 0, 0, 0.2588], ["Ge", "3a", 0, 0, 0], ["Sb", "3b", 0, 0, 0.5]], "relaxed_in": "r²SCAN", "starting_structure": "a calculated one from the Alexandria database"}, "values": {"filled_shells": {"Au 5d": {"electrons_per_atom": 9.6, "centre_eV": -4.94, "lower_mark_eV": -6.1, "upper_mark_eV": -3.5}, "Ge 4s": {"electrons_per_atom": 1.7, "centre_eV": -8.33, "lower_mark_eV": -10.5, "upper_mark_eV": -2.1}, "Ge 4p": {"electrons_per_atom": 2.8, "centre_eV": -3.62, "lower_mark_eV": -6.8, "upper_mark_eV": -0.5}, "Sb 5s": {"electrons_per_atom": 1.9, "centre_eV": -9.21, "lower_mark_eV": -11.2, "upper_mark_eV": -2.5}, "Sb 5p": {"electrons_per_atom": 3.3, "centre_eV": -3.54, "lower_mark_eV": -6.6, "upper_mark_eV": -0.5}}, "states_at_the_fermi_level_per_eV_per_atom": 0.4, "mean_states_per_eV_per_atom_in_ranges_from_the_fermi_level": {"−1.5 to 0 eV": 0.44, "−0.3 to 0 eV": 0.44, "0 to 0.3 eV": 0.39, "0 to 1.5 eV": 0.44}, "shares_at_the_fermi_level_percent": {"Sb 5p": 36, "Ge 4p": 34, "Au 5d": 14, "Ge 4s": 3, "Sb 5s": 2, "the rest": 11}, "states_at_the_fermi_level_per_eV_per_atom_of_its_element": {"Au 5d": 0.11, "Ge 4s": 0.052, "Ge 4p": 0.55, "Sb 5s": 0.033, "Sb 5p": 0.58}}, "ground_state": {"method": "r²SCAN", "program": "our DFT code", "energy_above_hull_meV_per_atom": 105, "magnetic_order": "none"}, "notes_on_the_results": {"notes": ["Within 1.5 eV of the Fermi level the density of states, per eV and atom and averaged over about 0.1 eV, is highest (0.50) at +1.25 eV. Within 1.5 eV of the Fermi level it is lowest (0.37) at the lower end of that range."]}, "run_times": {"this_property": ["Our DFT code, r²SCAN single point with density of states (4 atoms, 11×11×11 k-mesh, 19×19×19 k-mesh for the density of states): 12 s on 16 vCPUs (Intel Xeon)."]}}